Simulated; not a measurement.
{"formula": "CuBr", "space_group": "F-43m", "property": "relaxed structure and ground state", "method": {"name": "SCAN", "program": "VASP 6.6.1", "in_general": "The crystal is relaxed with density functional theory in VASP, a plane-wave PAW code, using SCAN, a meta-GGA functional, with spin. DFT starts from a learned potential's guess (PET-MAD or PET-OMat) where that lies near the starting structure, and from the starting structure too where the guess goes far. A few collinear magnetic orders are tried wherever a moment survives, and the relaxation keeps the starting symmetry unless such an order lowers it. All this is at 0 K, for perfectly ordered crystals, without zero-point energy, spin–orbit coupling, a Hubbard U or long-range dispersion forces. VASP gives the energies, forces and stresses, and our own optimiser moves the atoms and the cell, with the stress corrected for the finite cutoff."}, "values": {"volume_Å3_per_atom": 22.43, "density_g_per_cm3": 5.31, "formation_energy_eV_per_atom": -0.288, "band_gap_eV": 0.81, "least_direct_gap_eV": 0.81, "magnetic_order": "none"}, "structure": {"cell": {"a": 5.641}, "sites": [["Cu", "4a", 0, 0, 0], ["Br", "4c", 0.25, 0.25, 0.25]], "relaxed_in": "SCAN", "starting_structure": "a measured one from the Crystallography Open Database", "before_relaxation": {"space_group": "F-43m", "cell": {"a": 5.695}, "sites": [["Cu", "4a", 0, 0, 0], ["Br", "4c", 0.25, 0.25, 0.25]]}}, "measured": ["Measured at an unlisted temperature: a = 5.695 Å (Hull and Keen, Physical Review B, 1994; COD 9013929). The relaxed volume is 2.8% smaller."], "notes_on_the_results": {"notes": ["Relaxed CuBr: space group F-43m, 2 atoms in the primitive cell, 22.43 Å³ per atom, 5.31 g/cm³", "Neighbours: Cu has 4 Br at 2.44 Å [CuBr₄ tetrahedron]. Br has 4 Cu at 2.44 Å. The shortest Cu–Cu distance is 3.99 Å.", "Formation energy: −0.288 eV per atom, from fcc Cu (space group Fm-3m) and solid Br₂ (space group Cmce).", "Magnetism: no moments. No lower state came from starting with parallel or opposed spins.", "Band gap (SCAN): 0.81 eV, direct, at Γ."]}, "run_times": {"this_calculation": ["VASP, SCAN single point, 5 runs: from 29 s (2 atoms, 6×6×6 k-mesh, light settings) to 2.0 min (4 atoms, 108 k-points, spin-polarised, light settings) on 4 vCPUs (AMD EPYC), summing to 5.1 min.", "The learned potential PET-OMat, finite-difference Hessian to precondition DFT's relaxation (2 atoms): 9 s on 4 vCPUs (AMD EPYC).", "VASP, SCAN relaxation (2 atoms, 6×6×6 k-mesh, 3 steps): 2.6 min on 4 vCPUs (AMD EPYC).", "VASP, SCAN single point with band energies (2 atoms, 432 k-points, bands at 110 k-points): 1.9 min on 4 vCPUs (AMD EPYC).", "Together these used 39 vCPU-minutes."]}}